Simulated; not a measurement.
{"series": "Core levels after adsorption of the methylchlorosilanes on bare TiN(100)", "what_changes": "the number of Cl", "about": "These values are gathered from the members' own records, and the series may have further members that aren't given here. A pair of members is compared in the methods that have both. The methods disagree on it if two put it in opposite orders, each by more than any stated margin, and it's otherwise too close to tell if one is within that margin. Signs are counted likewise. A percentage is null where the mean size is within the margin. Agreement between methods doesn't show that they're right.", "quantities": [{"quantity": "Si 2p3/2 binding energy from the Fermi level, in eV", "methods_and_checks": ["Plane-wave PAW DFT in VASP 6.6.1, as the difference of total energies with and without a core hole, corrected on a surface for the hole's periodic images. Each functional takes the same structure, which r²SCAN+rVV10 in our DFT code relaxed, mostly from a learned potential's proposal. Each element's binding energies are tied to one measured line, so the functionals' agreement on their size shows little, and it's their changes between members that test them. The runs have a frozen core, and on our test molecules r²SCAN's 2p shifts of Al, Si, P and S were on average 6 to 7% larger than all-electron PySCF's, by up to 0.6 eV, and some metals' were off by as large a share or more. A small shift whose initial- and final-state parts nearly cancel can be off by a larger one. A member with unlike atoms of an element gives the sort that its note names. Unless the quantity names an element, that atom can be of another element from one member to the next, as the one that binds comes first. Outside metals each face has its own zero, its vacuum level, so a change of binding energy between faces includes that of their potentials, and spectra wouldn't show it as it stands. Members can differ in their site and coverage, and their own records have the known errors."], "members": [{"member": "SiMe3Cl", "note": "2p3/2 of Si in SiMe3Cl, bonded to 3 C and Cl; its own record has a doubt; its sort is unchecked against measurements. With a hole in every cell the work function is under 2 eV, so the species probably draws too many electrons.", "r²SCAN": 102.7, "RPBE": 102.49, "PBEsol": 102.46}, {"member": "SiMe2Cl2", "note": "2p3/2 of Si in SiMe2Cl2, bonded to 2 C and 2 Cl, and to N of the surface; its own record has a doubt; its sort is unchecked against measurements", "r²SCAN": 102.21, "RPBE": 102.05, "PBEsol": 102.01}, {"member": "SiMeCl3", "note": "2p3/2 of Si in SiMeCl3, bonded to C and 3 Cl, and to N of the surface; its sort is unchecked against measurements", "r²SCAN": 102.44, "RPBE": 102.24, "PBEsol": 102.24}, {"member": "SiCl4", "note": "2p3/2 of Si in SiCl4, bonded to 4 Cl, and to N of the surface; its sort is unchecked against measurements", "r²SCAN": 101.97, "RPBE": 101.84, "PBEsol": 101.89}], "agreement": {"margin": 0.1, "all methods": {"on_each_member's_sign": {"agree": 4, "disagree": 0}, "on_each_pair's_order": {"agree": 6, "disagree": 0}}, "RPBE against r²SCAN": {"on_each_member's_sign": {"agree": 4, "disagree": 0}, "on_each_pair's_order": {"agree": 6, "disagree": 0}, "mean_difference": -0.175, "mean_absolute_difference_as_percent_of_the_mean_size": 0.2, "mean_absolute_difference_in_changes_between_members_as_percent_of_their_mean_size": 11.6}, "PBEsol against r²SCAN": {"on_each_member's_sign": {"agree": 4, "disagree": 0}, "on_each_pair's_order": {"agree": 6, "disagree": 0}, "mean_difference": -0.18, "mean_absolute_difference_as_percent_of_the_mean_size": 0.2, "mean_absolute_difference_in_changes_between_members_as_percent_of_their_mean_size": 19.8}}}, {"quantity": "shift of the named atom's line from the free molecule's, in eV", "methods_and_checks": ["Plane-wave PAW DFT in VASP 6.6.1, as the difference of total energies with and without a core hole, corrected on a surface for the hole's periodic images. Each functional takes the same structure, which r²SCAN+rVV10 in our DFT code relaxed, mostly from a learned potential's proposal. Each element's binding energies are tied to one measured line, so the functionals' agreement on their size shows little, and it's their changes between members that test them. The runs have a frozen core, and on our test molecules r²SCAN's 2p shifts of Al, Si, P and S were on average 6 to 7% larger than all-electron PySCF's, by up to 0.6 eV, and some metals' were off by as large a share or more. A small shift whose initial- and final-state parts nearly cancel can be off by a larger one. A member with unlike atoms of an element gives the sort that its note names. Unless the quantity names an element, that atom can be of another element from one member to the next, as the one that binds comes first. Outside metals each face has its own zero, its vacuum level, so a change of binding energy between faces includes that of their potentials, and spectra wouldn't show it as it stands. Members can differ in their site and coverage, and their own records have the known errors."], "members": [{"member": "SiMe3Cl", "note": "2p3/2 of Si in SiMe3Cl, bonded to 3 C and Cl; counted from free SiMe3Cl's Si bonded to 3 C and Cl; its own record has a doubt; its sort is unchecked against measurements. With a hole in every cell the work function is under 2 eV, so the species probably draws too many electrons.", "r²SCAN": -1.51, "RPBE": -1.69, "PBEsol": -1.53}, {"member": "SiMe2Cl2", "note": "2p3/2 of Si in SiMe2Cl2, bonded to 2 C and 2 Cl, and to N of the surface; counted from free SiMe2Cl2's Si bonded to 2 C and 2 Cl; its own record has a doubt; its sort is unchecked against measurements", "r²SCAN": -3.15, "RPBE": -3.22, "PBEsol": -3.07}, {"member": "SiMeCl3", "note": "2p3/2 of Si in SiMeCl3, bonded to C and 3 Cl, and to N of the surface; counted from free SiMeCl3's Si bonded to C and 3 Cl; its sort is unchecked against measurements", "r²SCAN": -4.01, "RPBE": -4.06, "PBEsol": -3.86}, {"member": "SiCl4", "note": "2p3/2 of Si in SiCl4, bonded to 4 Cl, and to N of the surface; counted from free SiCl4's Si bonded to 4 Cl; its sort is unchecked against measurements", "r²SCAN": -5.52, "RPBE": -5.45, "PBEsol": -5.19}], "agreement": {"margin": 0.1, "all methods": {"on_each_member's_sign": {"agree": 4, "disagree": 0}, "on_each_pair's_order": {"agree": 6, "disagree": 0}}, "RPBE against r²SCAN": {"on_each_member's_sign": {"agree": 4, "disagree": 0}, "on_each_pair's_order": {"agree": 6, "disagree": 0}, "mean_difference": -0.0575, "mean_absolute_difference_as_percent_of_the_mean_size": 2.6, "mean_absolute_difference_in_changes_between_members_as_percent_of_their_mean_size": 6.0}, "PBEsol against r²SCAN": {"on_each_member's_sign": {"agree": 4, "disagree": 0}, "on_each_pair's_order": {"agree": 6, "disagree": 0}, "mean_difference": 0.135, "mean_absolute_difference_as_percent_of_the_mean_size": 4.1, "mean_absolute_difference_in_changes_between_members_as_percent_of_their_mean_size": 8.7}}}, {"quantity": "Cl 2p3/2 binding energy from the Fermi level, in eV", "methods_and_checks": ["Plane-wave PAW DFT in VASP 6.6.1, as the difference of total energies with and without a core hole, corrected on a surface for the hole's periodic images. Each functional takes the same structure, which r²SCAN+rVV10 in our DFT code relaxed, mostly from a learned potential's proposal. Each element's binding energies are tied to one measured line, so the functionals' agreement on their size shows little, and it's their changes between members that test them. The runs have a frozen core, and on our test molecules r²SCAN's 2p shifts of Al, Si, P and S were on average 6 to 7% larger than all-electron PySCF's, by up to 0.6 eV, and some metals' were off by as large a share or more. A small shift whose initial- and final-state parts nearly cancel can be off by a larger one. A member with unlike atoms of an element gives the sort that its note names. Unless the quantity names an element, that atom can be of another element from one member to the next, as the one that binds comes first. Outside metals each face has its own zero, its vacuum level, so a change of binding energy between faces includes that of their potentials, and spectra wouldn't show it as it stands. Members can differ in their site and coverage, and their own records have the known errors."], "members": [{"member": "SiMe3Cl", "note": "2p3/2 of Cl in SiMe3Cl, bonded to Si, and to Ti of the surface; its own record has a doubt; its sort is unchecked against measurements. With a hole in every cell the work function is under 2 eV, so the species probably draws too many electrons.", "r²SCAN": 201.45, "RPBE": 201.26, "PBEsol": 201.19}, {"member": "SiMe2Cl2", "note": "2p3/2 of Cl in SiMe2Cl2, bonded to Si, and to Ti of the surface; its own record has a doubt; its sort is unchecked against measurements", "r²SCAN": 199.32, "RPBE": 199.25, "PBEsol": 199.22}, {"member": "SiMeCl3", "note": "2p3/2 of Cl in SiMeCl3, bonded to Si, and to Ti of the surface; the mean of 2 at 199.58 and 1 at 200.18 in r²SCAN; its sort is unchecked against measurements", "r²SCAN": 199.78, "RPBE": 199.67, "PBEsol": 199.65}, {"member": "SiCl4", "note": "2p3/2 of Cl in SiCl4, bonded to Si, and to Ti of the surface; its sort is unchecked against measurements", "r²SCAN": 199.65, "RPBE": 199.54, "PBEsol": 199.55}], "agreement": {"margin": 0.1, "all methods": {"on_each_member's_sign": {"agree": 4, "disagree": 0}, "on_each_pair's_order": {"agree": 5, "disagree": 0, "too_close_to_tell": 1}}, "RPBE against r²SCAN": {"on_each_member's_sign": {"agree": 4, "disagree": 0}, "on_each_pair's_order": {"agree": 6, "disagree": 0}, "mean_difference": -0.12, "mean_absolute_difference_as_percent_of_the_mean_size": 0.1, "mean_absolute_difference_in_changes_between_members_as_percent_of_their_mean_size": 5.5}, "PBEsol against r²SCAN": {"on_each_member's_sign": {"agree": 4, "disagree": 0}, "on_each_pair's_order": {"agree": 5, "disagree": 0, "too_close_to_tell": 1}, "mean_difference": -0.147, "mean_absolute_difference_as_percent_of_the_mean_size": 0.1, "mean_absolute_difference_in_changes_between_members_as_percent_of_their_mean_size": 7.8}}}, {"quantity": "C 1s binding energy from the Fermi level, in eV", "methods_and_checks": ["Plane-wave PAW DFT in VASP 6.6.1, as the difference of total energies with and without a core hole, corrected on a surface for the hole's periodic images. Each functional takes the same structure, which r²SCAN+rVV10 in our DFT code relaxed, mostly from a learned potential's proposal. Each element's binding energies are tied to one measured line, so the functionals' agreement on their size shows little, and it's their changes between members that test them. The runs have a frozen core, and on our test molecules r²SCAN's 2p shifts of Al, Si, P and S were on average 6 to 7% larger than all-electron PySCF's, by up to 0.6 eV, and some metals' were off by as large a share or more. A small shift whose initial- and final-state parts nearly cancel can be off by a larger one. A member with unlike atoms of an element gives the sort that its note names. Unless the quantity names an element, that atom can be of another element from one member to the next, as the one that binds comes first. Outside metals each face has its own zero, its vacuum level, so a change of binding energy between faces includes that of their potentials, and spectra wouldn't show it as it stands. Members can differ in their site and coverage, and their own records have the known errors."], "members": [{"member": "SiMe3Cl", "note": "1s of C in SiMe3Cl, bonded to 3 H and Si; its own record has a doubt; its sort is unchecked against measurements. With a hole in every cell the work function is under 2 eV, so the species probably draws too many electrons.", "r²SCAN": 285.86, "RPBE": 285.75, "PBEsol": 285.69}, {"member": "SiMe2Cl2", "note": "1s of C in SiMe2Cl2, bonded to 3 H and Si; its own record has a doubt; its sort is unchecked against measurements", "r²SCAN": 285.08, "RPBE": 285.01, "PBEsol": 284.95}, {"member": "SiMeCl3", "note": "1s of C in SiMeCl3, bonded to 3 H and Si; its sort is unchecked against measurements", "r²SCAN": 285.13, "RPBE": 285.03, "PBEsol": 284.99}], "agreement": {"margin": 0.1, "all methods": {"on_each_member's_sign": {"agree": 3, "disagree": 0}, "on_each_pair's_order": {"agree": 2, "disagree": 0, "too_close_to_tell": 1}}, "RPBE against r²SCAN": {"on_each_member's_sign": {"agree": 3, "disagree": 0}, "on_each_pair's_order": {"agree": 2, "disagree": 0, "too_close_to_tell": 1}, "mean_difference": -0.0933, "mean_absolute_difference_as_percent_of_the_mean_size": 0.0, "mean_absolute_difference_in_changes_between_members_as_percent_of_their_mean_size": 5.1}, "PBEsol against r²SCAN": {"on_each_member's_sign": {"agree": 3, "disagree": 0}, "on_each_pair's_order": {"agree": 2, "disagree": 0, "too_close_to_tell": 1}, "mean_difference": -0.147, "mean_absolute_difference_as_percent_of_the_mean_size": 0.1, "mean_absolute_difference_in_changes_between_members_as_percent_of_their_mean_size": 5.1}}}, {"quantity": "shift from the substrate's own line, of a surface atom that the species has changed, in eV", "methods_and_checks": ["Plane-wave PAW DFT in VASP 6.6.1, as the difference of total energies with and without a core hole, corrected on a surface for the hole's periodic images. Each functional takes the same structure, which r²SCAN+rVV10 in our DFT code relaxed, mostly from a learned potential's proposal. Each element's binding energies are tied to one measured line, so the functionals' agreement on their size shows little, and it's their changes between members that test them. The runs have a frozen core, and on our test molecules r²SCAN's 2p shifts of Al, Si, P and S were on average 6 to 7% larger than all-electron PySCF's, by up to 0.6 eV, and some metals' were off by as large a share or more. A small shift whose initial- and final-state parts nearly cancel can be off by a larger one. A member with unlike atoms of an element gives the sort that its note names. Unless the quantity names an element, that atom can be of another element from one member to the next, as the one that binds comes first. Outside metals each face has its own zero, its vacuum level, so a change of binding energy between faces includes that of their potentials, and spectra wouldn't show it as it stands. Members can differ in their site and coverage, and their own records have the known errors."], "members": [{"member": "SiMe3Cl", "note": "2p3/2 of surface Ti bonded to 5 N, and to Cl of the species; its sort is unchecked against measurements", "r²SCAN": 0.09, "RPBE": 0.07, "PBEsol": 0.07}, {"member": "SiMe2Cl2", "note": "2p3/2 of surface Ti bonded to 5 N, and to Cl of the species; its own record has a doubt; its sort is unchecked against measurements", "r²SCAN": 0.08, "RPBE": 0.05, "PBEsol": 0.05}, {"member": "SiMeCl3", "note": "2p3/2 of surface Ti bonded to 5 N, and to Cl of the species; its sort is unchecked against measurements", "r²SCAN": 0.06, "RPBE": 0.03, "PBEsol": 0.03}, {"member": "SiCl4", "note": "2p3/2 of surface Ti bonded to 5 N, and to Cl of the species; its sort is unchecked against measurements", "r²SCAN": 0.03, "RPBE": 0.01, "PBEsol": 0.01}], "agreement": {"margin": 0.1, "all methods": {"on_each_member's_sign": {"agree": 0, "disagree": 0, "too_close_to_tell": 4}, "on_each_pair's_order": {"agree": 0, "disagree": 0, "too_close_to_tell": 6}}, "RPBE against r²SCAN": {"on_each_member's_sign": {"agree": 0, "disagree": 0, "too_close_to_tell": 4}, "on_each_pair's_order": {"agree": 0, "disagree": 0, "too_close_to_tell": 6}, "mean_difference": -0.025, "mean_absolute_difference_as_percent_of_the_mean_size": null, "mean_absolute_difference_in_changes_between_members_as_percent_of_their_mean_size": null}, "PBEsol against r²SCAN": {"on_each_member's_sign": {"agree": 0, "disagree": 0, "too_close_to_tell": 4}, "on_each_pair's_order": {"agree": 0, "disagree": 0, "too_close_to_tell": 6}, "mean_difference": -0.025, "mean_absolute_difference_as_percent_of_the_mean_size": null, "mean_absolute_difference_in_changes_between_members_as_percent_of_their_mean_size": null}}}]}